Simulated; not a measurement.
{"formula": "Sr8Bi4H2O", "space_group": "I4/mmm", "property": "band gap", "method": {"name": "HSE06, without phonons or spin–orbit coupling, but for the values that name the coupling", "program": "dft", "known_error": "In our tests on 56 compounds of Tl, Pb or Bi, HSE06 without spin–orbit coupling missed the measured gap by 0.5 eV on average, and was usually too wide."}, "notes": ["The change that spin–orbit coupling makes to the gap is from HSE06 made self-consistent with it.", "In our tests on 16 gaps under 4 eV, HSE06 with the coupling was 0.2 eV narrower than measured on average, and it can be 1 eV narrower in an ionic crystal.", "Coordinates of k are in the reciprocal axes of the conventional cell."], "structure": {"cell": {"a": 4.951, "c": 36.066}, "sites": [["Sr", "4c", 0, 0.5, 0], ["Sr", "4d", 0, 0.5, 0.25], ["Sr", "4e", 0, 0, 0.0827], ["Sr", "4e", 0, 0, 0.3396], ["Bi", "4e", 0, 0, 0.1788], ["Bi", "4e", 0, 0, 0.4326], ["O", "2a", 0, 0, 0], ["H", "4e", 0, 0, 0.2714]], "relaxed_in": "r²SCAN+rVV10", "starting_structure": "a calculated one, made by putting other elements into a structure from the Materials Project or the Crystallography Open Database and relaxing it with the learned potential PET-OMat"}, "values": {"band_gap_eV": 1.5, "gap_type": "indirect, but nearly direct", "valence_top_at": "zone-boundary point k = (0, 0, 1)", "conduction_bottom_at": "zone-boundary point k = (0.5, 0.5, 0)", "least_direct_gap_eV": 1.52, "least_direct_gap_at": "zone-boundary point k = (0, 0, 1)", "band_gap_with_spin_orbit_eV": 0.97, "least_direct_gap_with_spin_orbit_eV": 0.99}, "ground_state": {"method": "r²SCAN+rVV10", "program": "dft", "energy_above_hull_meV_per_atom": 3, "band_gap_eV": 1.27, "band_gap_with_spin_orbit_eV": 0.79, "magnetic_order": "none"}, "run_times": {"this_property": ["HSE06 single point with band energies, 2 runs (15 atoms): 13 s (25 k-points, bands at 2 k-points) and 27 s (49 k-points, bands at 3 k-points) on 16 vCPUs (AMD EPYC).", "HSE06+SOC single point with band energies (15 atoms, 25 k-points, bands at 2 k-points): 1.8 min on 32 vCPUs (Intel Xeon).", "Together these used 68 vCPU-minutes."]}}